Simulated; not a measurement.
{"step": "CCHCHC* → CHCHC* + C*", "face": "Rh(100)", "about": "Part of a network of reactions for the thermal atomic layer deposition of Rh on itself. The slab was cut from the crystal at rev-vdW-DF2's lattice (a = 3.811 Å), and is 7.6 Å thick, with its lowest 60% of atoms held. In rev-vdW-DF2 its surface energy is 14% above that of the lowest face that was tried, (111). In rev-vdW-DF2's tests of this slab with Cl, CO and an adatom, a finer k-mesh than the energies' moved an energy of adsorption by up to 0.01 eV (0.6%), a wider cell (where the site was the same) by 0.007 eV (0.4%), and more held layers by 0.02 eV (1.1%), where the percentages are of those energies' mean size.", "method": "Plane-wave PAW DFT in our DFT code. rev-vdW-DF2 made the structures and vibrations, from starts that learned potentials proposed, and r²SCAN+rVV10, optB88-vdW and RPBE are single points on those structures. optB88-vdW is close kin to rev-vdW-DF2, so their agreement shows little, and RPBE has no dispersion, so it binds large fragments too weakly. A star marks what is adsorbed. Each fragment is alone in its cell on a clean face, where a film that grows is crowded and rough. Energies are electronic, with no zero-point energy unless they say so. The slab is Rh80, with its lowest 48 atoms held, in a cell of 1.16 nm² by 25 Å, with a dipole correction. Its k-mesh is 2×2 shifted for structures and 3×3 for energies, which are extrapolated from a Gaussian smearing of 0.2 eV. Each energy had a search for lower electronic states. rev-vdW-DF2's also tested for a magnet, and the other methods have spin only where it found one. Wavenumbers are with the slab held still, so by the reduced mass the stretch of a bond to one of its atoms is too low, by up to about half where that atom is much the lighter. Reactants and products are each at their lowest found, and apart, from runs that aren't among those timed here. Atoms count as bonded within 1.22 times the sum of their covalent radii plus 0.1 Å, and hollows of different stacking aren't told apart.", "search": "The learned potential PET-MAD began 18 scans and 40 guesses with the bonds half made, and refined the lowest, which it also tried at 24 other places. Another learned potential climbed from 32 copies of the lowest tops. DFT tried 1 of the lowest paths, and a lower one may exist. Moves between sites and conformers are taken to be faster than the step. One calculator jumped between all these structures, which is the likely cause of any warning on its trajectory's energy.", "known_errors": ["Against 15 barriers of small molecules on Ru, Rh, Ir and NiAl, derived from measurements (three are those of functionals that match molecular beams, one of them RPBE), the mean absolute error was 0.41 eV (46% of the mean size) in rev-vdW-DF2, 0.50 (55%) in r²SCAN+rVV10, 0.35 (39%) in optB88-vdW and 0.16 (18%) in RPBE. On average rev-vdW-DF2 put the 7 from the gas 0.56 eV (77%) too low, the 5 splittings on the surface 0.29 eV (31%) too low and the 3 recombinations 0.28 eV (22%) too high. In rev-vdW-DF2, 29 differences between them of over 0.2 eV (0.87 on average) were 58% off, and 86% had the right sign. So rev-vdW-DF2 missed our pass mark (0.2 eV and 25%, with differences under 50% off and 85% right in sign). RPBE met it. Trends between faces are barely tested. No measured case had a halogen, a precursor or a large ligand, or was on Mo or a silicide.", "A random 162 steps were searched again on PET-MAD alone, about three times as hard and from another seed. In rev-vdW-DF2 its top was over 0.1 eV lower (about 14% of a typical barrier) in 24, and that much higher in 11. Only 10 of the lower ones were converged saddles that lead to the products, and those were at most 0.5 eV lower.", "As a test of the program alone, VASP made r²SCAN+rVV10 single points on the same structures for 1099 steps of smaller fragments without spin. Its barriers differed from our DFT code's by a mean 0.004 eV (0.6% of their mean size), and by at most 0.03."], "outcome": "The top is a saddle that was converged on DFT's forces, with a negative curvature along its mode. DFT relaxations from its two sides gave the structures before and after it. Those could stop at 0.05 eV/Å, so either may be a shelf and no true minimum.", "top_above_the_reactants_eV": {"rev-vdW-DF2": 1.32, "r²SCAN+rVV10": 1.3, "optB88-vdW": 1.35, "RPBE": 1.38, "range": "0.08 eV, 6% of their mean size (0.05 eV without RPBE)"}, "reaction_energy_eV": {"rev-vdW-DF2": 0.09, "r²SCAN+rVV10": -0.02, "optB88-vdW": 0.11, "RPBE": 0.13, "range": "0.15 eV, of values near zero (0.13 eV without RPBE)", "signs": "too near zero to tell"}, "rates": {"about": "By transition-state theory, at kT/h over the highest in free energy of the top and the two sides, with no tunnelling, diffusion or count of equivalent paths. Where two fragments meet, a constant is per site, and is to be multiplied by both coverages. The adsorbate's atoms vibrate harmonically on a rigid slab, with imaginary modes and those under 50 cm⁻¹ raised to that, which understates the entropy of what is loosely bound.", "°C": [200, 300, 400], "forward": {"rev-vdW-DF2_zero_point_change_to_the_top_eV": -0.06, "rev-vdW-DF2_prefactor_over_the_top_at_300_°C_per_s": "7.7e+12", "log10_rate_constant_per_s": {"rev-vdW-DF2": [-0.6, 1.8, 3.5], "r²SCAN+rVV10": [-0.4, 1.9, 3.6], "optB88-vdW": [-0.9, 1.6, 3.3], "RPBE": [-1.2, 1.3, 3.0], "range": [0.8, 0.6, 0.6], "range_without_RPBE": [0.5, 0.3, 0.3]}}, "backward": {"rev-vdW-DF2_zero_point_change_to_the_top_eV": 0.0, "rev-vdW-DF2_prefactor_over_the_top_at_300_°C_per_s": "4.2e+12", "log10_rate_constant_per_s": {"rev-vdW-DF2": [-0.4, 1.9, 3.5], "r²SCAN+rVV10": [-1.5, 1.0, 2.7], "optB88-vdW": [-0.5, 1.8, 3.4], "RPBE": [-0.7, 1.7, 3.3], "range": [1.1, 0.9, 0.8], "range_without_RPBE": [1.1, 0.9, 0.8]}}}, "in_rev-vdW-DF2": {"apart": {"CCHCHC*": "C to 4 Rh (×2); C to 1 Rh (×2)", "C*": "C to 5 Rh", "CHCHC*": "C to 3 Rh; C to 1 Rh; C to 2 Rh"}, "along_the_path": {"before": {"eV_against_the_top_on_the_structures_mesh": -1.29, "parting_C1–C2_Å": 1.44, "bonded": "C to 4 Rh (×2); C to 1 Rh (×2)"}, "top": {"eV_against_the_top_on_the_structures_mesh": 0.0, "parting_C1–C2_Å": 1.78, "bonded": "C to 5 Rh; C to 2 Rh; C to 1 Rh; C to 3 Rh"}, "after": {"eV_against_the_top_on_the_structures_mesh": -0.37, "parting_C1–C2_Å": 2.48, "bonded": "C to 5 Rh; C to 2 Rh (×2); C to 1 Rh"}}, "at_the_top": {"bonds_to_the_slab_Å": {"C1–Rh(s)": [2.0, 2.01, 2.01, 2.05, 2.12], "C2–Rh(s)": [2.12, 2.25], "C4–Rh(s)": [2.21], "C6–Rh(s)": [1.91, 1.92, 2.53]}, "own_bonds_Å": {"C1–C2": 1.78, "C2–H3": 1.09, "C2–C4": 1.43, "C4–H5": 1.1, "C4–C6": 1.43}, "bader_charge_e": -0.79, "bader_charges_e": {"C1": -0.46, "C2": -0.16, "H3": 0.08, "C4": -0.05, "H5": 0.08, "C6": -0.29}, "work_function_eV": {"clean": 5.37, "with_it": 4.96}, "d_band_centre_of_the_bonded_atoms_when_clean_eV": -1.78, "largest_move_of_a_slab_atom_Å": 0.32, "wavenumbers_cm-1": "279i 183 259 321 351 409 506 514 548 626 791 854 1050 1134 1175 1319 3010 3056", "structure_Å": "C1 0.00 0.00 0.29; C2 0.15 0.97 1.77; H3 0.13 0.20 2.55; C4 -0.44 2.24 2.06; H5 -1.01 2.42 2.98; C6 -0.12 3.34 1.20; Rh(s) -0.02 0.04 -1.83; Rh(s) 1.40 -1.42 0.08; Rh(s) 1.48 1.36 0.17; Rh(s) -1.43 -1.39 0.08; Rh(s) -1.48 1.41 0.29; Rh(s) 1.31 4.05 0.13; Rh(s) -1.43 4.16 0.08"}}, "run_times": ["a search for a fragment's poses with the learned potential PET-MAD (86 atoms): 622 s on 16 vCPUs (Intel Xeon).", "a search for a step's saddles with the learned potential PET-MAD (86 atoms): 670 s on 16 vCPUs (Intel Xeon).", "rev-vdW-DF2 search for a saddle and its ends in our DFT code, with the learned potential PET-MAD choosing the steps (86 atoms): 666 s on 16 vCPUs (AMD EPYC).", "rev-vdW-DF2 relaxation of a slab in our DFT code (80 atoms): 67 s on 16 vCPUs (Intel Xeon).", "rev-vdW-DF2 single point on a slab in our DFT code, with a search for lower electronic states, 3 runs (80 to 86 atoms): 36 to 509 s each on 16 vCPUs (AMD EPYC).", "r²SCAN+rVV10 single point on a slab in our DFT code, with a search for lower electronic states, 2 runs (80 to 86 atoms): 157 to 285 s each on 16 vCPUs (AMD EPYC).", "optB88-vdW single point on a slab in our DFT code, with a search for lower electronic states, 2 runs (80 to 86 atoms): 109 to 129 s each on 16 vCPUs (AMD EPYC, Intel Xeon).", "RPBE single point on a slab in our DFT code, with a search for lower electronic states, 2 runs (80 to 86 atoms): 53 to 153 s each on 16 vCPUs (AMD EPYC, Intel Xeon).", "searches for saddles and their ends with a learned potential, and not DFT (86 atoms): 44 s on one shared H100.", "rev-vdW-DF2 force constants of an adsorbate by finite differences in our DFT code (86 atoms): 1,392 s on 16 vCPUs (Intel Xeon)."]}